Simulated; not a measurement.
{"formula": "Ca4LaO(BO3)3", "space_group": "Cm", "property": "the elastic constants, and the bulk, shear and Young's moduli", "method": {"name": "small strains, starting from the crystal as relaxed in r²SCAN", "program": "VASP 6.6.1", "run_in": "r²SCAN", "as_run": ["VASP strained the relaxed crystal, in r²SCAN."], "in_general": "The cell is strained slightly along each independent direction, its atoms are relaxed, and the elastic constants are read from the stresses, in the ground state's own method and magnetic order. The moduli are Hill's means for a dense polycrystal at 0 K. They say how a perfect crystal gives at first, and nothing of when it yields or breaks. Our DFT code, VASP or ABINIT gives the forces and stresses, and our own scripts fit the constants to them. Outside our DFT code they also relax the atoms, and they correct VASP's stress for its cutoff."}, "notes": ["VASP strained the relaxed crystal, in r²SCAN."], "values": {"bulk_modulus_in_GPa": 103, "shear_modulus_in_GPa": 41, "Young's_modulus_in_GPa": 110}, "structure": {"cell": {"a": 8.144, "b": 16.036, "c": 3.626, "beta": 101.45}, "sites": [["Ca", "4b", 0, 0.1144, 0], ["Ca", "4b", 0.1286, 0.3186, 0.3377], ["La", "2a", 0.353, 0, 0.6652], ["B", "2a", 0.7411, 0, 0.3765], ["B", "4b", 0.3129, 0.1958, 0.7577], ["O", "2a", 0.1734, 0, 0.0819], ["O", "2a", 0.5681, 0, 0.28], ["O", "4b", 0.1601, 0.1687, 0.5592], ["O", "4b", 0.3223, 0.2706, 0.9457], ["O", "4b", 0.326, 0.4252, 0.4242], ["O", "4b", 0.4555, 0.1485, 0.7624]], "relaxed_in": "r²SCAN", "starting_structure": "a measured one from the Crystallography Open Database"}, "notes_on_the_results": {"notes": ["Elastic constants in GPa (atoms relaxed under strains of about 1%, x along a and y in the plane of a and b): C₁₁ = 160, C₁₂ = 68.7, C₁₃ = 83.9, C₂₂ = 165, C₂₃ = 67.0, C₃₃ = 160, C₄₄ = 33.5, C₅₅ = 40.5, C₆₆ = 49.2, C₁₅ = −2.0, C₂₅ = 1.4, C₃₅ = 5.6, C₄₆ = 6.6.", "A polycrystal, by Hill's mean: bulk modulus 103 GPa, shear modulus 41.5 GPa, Young's modulus 110 GPa, Poisson's ratio 0.32."]}, "run_times": {"this_calculation": ["The learned potential PET-OMat, finite-difference Hessian to precondition DFT's relaxation, 9 runs (18 atoms): 11 to 26 s each on 4 vCPUs, summing to 2.7 min.", "VASP, r²SCAN relaxation in a fixed cell for the elastic constants, 9 runs (18 atoms, 81 k-points): from 3.6 min (2 steps) to 21 min (6 steps) on 16 vCPUs, summing to 1.7 h.", "Together these used 28 vCPU-hours."]}}